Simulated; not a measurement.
{"formula": "BaFe2S3", "space_group": "Pm", "property": "magnetic ordering temperature, exchange couplings and magnons", "method": {"name": "r²SCAN linear response, with a classical Monte Carlo", "program": "The DFT code and UppASD 6.0.2", "known_error": "On insulators it came within a fifth of the measured ordering temperature for 10 of 16 in our first test, but within a quarter for only 3 of 11 in a second, where it gave 0.5 to 5 times the measured one."}, "notes": ["The spins are turned slightly, with all the electrons free to relax, and the energy is mapped on E = −Σ J e·e over pairs of unit vectors, so a positive J favours parallel spins.", "The response is on a k-mesh of 36 points, with 252 empty bands and a smearing of 0.05 eV.", "The Curie–Weiss temperature is much rougher than an ordering temperature, and can have the wrong sign where couplings compete.", "A coupling's neighbours are the number of such pairs that an atom of its first site has, on average.", "With the same couplings, quantum spins S would have mean-field and Curie–Weiss temperatures (S + 1)/S times as large as these classical ones.", "For Cr, Mn, Fe and Ni, r²SCAN's couplings are about 1.1 to 1.7 times too strong (judging by Alaei et al., arXiv:2504.15764). Classical spins order too low, which partly hides that in the temperature.", "An element's sites are numbered as they come in the structure.", "The remaining notes are on the crystal's structure and ground state.", "The crystal's structure is within 0.1 Å of space group Amm2.", "r²SCAN can choose the wrong magnetic order, or give one to a crystal that really has none."], "caution": "Some of these results are doubtful; see the notes after them.", "structure": {"cell": {"a": 7.309, "b": 5.24, "c": 7.313, "beta": 105.92}, "sites": [["Ba", "1a", 0, 0, 0], ["Ba", "1b", 0.3865, 0.5, 0.6122], ["Fe", "2c", 0.5439, 0.2397, 0.1594], ["Fe", "2c", 0.8381, 0.2395, 0.4553], ["S", "1a", 0.1015, 0, 0.4759], ["S", "1a", 0.5257, 0, 0.8967], ["S", "1a", 0.5584, 0, 0.4381], ["S", "1b", 0.2881, 0.5, 0.1327], ["S", "1b", 0.8056, 0.5, 0.1939], ["S", "1b", 0.8637, 0.5, 0.7105]], "relaxed_in": "r²SCAN", "starting_structure": "a measured one from the Crystallography Open Database"}, "values": {"neel_temperature_K": null, "mean_field_temperature_K": 1330, "curie_weiss_temperature_K": -14, "model_keeps_the_order": true, "magnon_bandwidth_meV": 306, "fastest_magnon_speed_km_per_s": 44, "mean_spins_with_what_they_induce_μB": {"Fe1": 3.66, "Fe2": 3.65}, "chief_couplings": [{"pair": "Fe2–Fe2", "distance_Å": 2.51, "neighbours": 1, "spins": "parallel", "J_meV": 112.7}, {"pair": "Fe2–Fe2", "distance_Å": 2.73, "neighbours": 1, "spins": "opposed", "J_meV": -104.3}, {"pair": "Fe1–Fe1", "distance_Å": 2.51, "neighbours": 1, "spins": "parallel", "J_meV": 109.5}, {"pair": "Fe1–Fe1", "distance_Å": 2.73, "neighbours": 1, "spins": "opposed", "J_meV": -104.1}, {"pair": "Fe1–Fe2", "distance_Å": 2.6, "neighbours": 1, "spins": "parallel", "J_meV": 85.6}, {"pair": "Fe1–Fe2", "distance_Å": 3.61, "neighbours": 1, "spins": "parallel", "J_meV": -20.5}, {"pair": "Fe1–Fe2", "distance_Å": 3.77, "neighbours": 1, "spins": "opposed", "J_meV": -56.1}, {"pair": "Fe1–Fe2", "distance_Å": 6.21, "neighbours": 1, "spins": "opposed", "J_meV": -4.9}, {"pair": "Fe1–Fe2", "distance_Å": 6.69, "neighbours": 3, "spins": "67% opposed", "J_meV": -0.8}]}, "measured": ["The measured magnetic order is antiferromagnetic, in stripes, with ferromagnetic rungs that alternate along the ladders, at 4 K, by neutron diffraction, on a powder (Takahashi et al., arXiv:1507.05864, 2015).", "The measured Néel temperature is 119 K, one of several that range from 105 to 124 K, by magnetic susceptibility, on a single crystal (Takahashi et al., arXiv:1507.05864, 2015).", "The measured top of the magnon band is 210.7 meV, at 5 K, by inelastic neutron scattering, on a powder (Wang et al., arXiv:1609.00465, 2016).", "A real order can be non-collinear, or repeat over a longer distance than any of the few arrangements that are calculated.", "A measured magnon band includes the anisotropy, and may be that of a non-collinear order."], "ground_state": {"method": "r²SCAN", "program": "dft", "energy_above_hull_meV_per_atom": 0, "magnetic_order": "antiferromagnetic"}, "notes_on_the_results": {"notes": ["In this calculation it is an insulator. The moments on S3 (0.19 μB), S2 (0.16 μB) and S1 (0.16 μB) count as induced, and not as spins.", "All of one atom's couplings add up to: Fe1 +337, Fe2 +350 meV. In such a sum each counts as positive where it favours this order. The model fades them out between 7 and 14 Å, and each sum is of the faded ones, though the chief couplings are given whole. In the model, parallel spins lie 174 meV per spin above this order, with the structure held.", "This order isn't quite stable in the model, but cooling it in UppASD finds nothing that is lower by a thousandth of its energy.", "In a classical Monte Carlo (UppASD) it orders at 332 K, against 1330 K in mean field. Its couplings of over a twentieth of the strongest join the spins only into chains. The Monte Carlo's figure then rests on what little holds the order together, and on the shape of the sample that was simulated, so it isn't given as a value. Whether and where the real crystal orders would also depend on quantum fluctuations and on the anisotropy, which is left out.", "The magnons are from linear spin-wave theory without anisotropy. The long waves' speed in the slowest direction couldn't be settled.", "The remaining notes are on the crystal's structure and ground state.", "The crystal's relaxation began in space group Cmcm with 12 atoms in the primitive cell, and didn't keep that symmetry.", "Without a U, the gap in r²SCAN of a compound with moments on an open d shell can be several times too narrow."]}, "run_times": {"this_property": ["r²SCAN single point (24 atoms, 30 k-points, spin-polarised, light settings): 67 s on 16 vCPUs (Intel Xeon).", "r²SCAN single point with exchange couplings (24 atoms, 36 k-points, spin-polarised): 10 min on 16 vCPUs (AMD EPYC).", "UppASD, classical Heisenberg Monte Carlo temperature scan with the model's ground state and spin waves (8 spins and 652 couplings per cell, supercells of some thousands of spins): 34 s on 16 vCPUs (AMD EPYC).", "Together these used 3.2 vCPU-hours."]}}